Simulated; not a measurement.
{"formula": "LiAlO2", "space_group": "P4_12_12", "property": "Bader charges", "method": {"name": "r²SCAN, with Bader's analysis of the density", "program": "our DFT code", "known_error": "In our tests on over 100 crystals, our DFT code's and VASP's mean charges of an element differed by 0.01 e in the median, and by about 0.3 e at most, in perchlorates, where our DFT code's match a calculation with all the electrons."}, "notes": ["A Bader charge is not an oxidation state: in a salt it's usually smaller, and in an alloy it also counts how the atoms share the space.", "Our own script averages the atoms' charges, and gives any maximum of the density on a bond between two like atoms of a non-metal or metalloid to those atoms.", "The remaining notes are on the crystal's structure and ground state.", "A real form can lie above another if it is made at high pressure or temperature. DFT can also misrank two forms, as r²SCAN puts rutile above anatase, and hcp Co above bcc.", "The gap in r²SCAN is typically 20 to 30% too narrow, by our tests."], "structure": {"cell": {"a": 5.161, "c": 6.244}, "sites": [["Li", "4a", 0.1864, 0.1864, 0], ["Al", "4a", 0.8245, 0.8245, 0], ["O", "8b", 0.1646, 0.792, 0.9786]], "relaxed_in": "r²SCAN", "starting_structure": "a measured one from the Crystallography Open Database"}, "values": {"mean_charges_e": {"Li": 0.9, "Al": 2.56, "O": -1.73}, "mean_basin_volumes_Å3": {"Li": 3.1, "Al": 3.5, "O": 17.5}}, "ground_state": {"method": "r²SCAN", "program": "our DFT code", "energy_above_hull_meV_per_atom": 11, "magnetic_order": "none"}, "notes_on_the_results": {"notes": ["The remaining notes are on the crystal's structure and ground state.", "The crystal lies 11 meV per atom above another structure of this formula, a measured one (COD 9009880) in space group R-3m."]}, "run_times": {"this_property": ["Our DFT code, r²SCAN single point with Bader charges (16 atoms, 216 k-points): 12 s on 4 vCPUs (AMD EPYC)."]}}